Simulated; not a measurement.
{"formula": "Sc2NiIrAl4", "space_group": "Amm2", "property": "electric field gradients and quadrupole couplings", "method": {"name": "r²SCAN", "program": "our DFT code", "known_error": "These runs use's own PAW data, which differ from the ground state's."}, "notes": ["The gradients are for atoms at rest. Vzz is the tensor's principal value of largest size. A coupling is the size of eQVzz/h, for the isotope's tabulated quadrupole moment Q (Stone, IAEA, INDC(NDS)-0833, 2021). A site's number counts its element's sites in the structure's order.", "Spin–orbit coupling is left out, which can move the gradients at and beside Ir. In our tests it moved some heavy elements' by next to nothing, and Bi's in Bi₂Se₃ by over half."], "caution": "Some of these results are doubtful; see the notes after them.", "structure": {"cell": {"a": 6.84, "b": 4.047, "c": 9.549}, "sites": [["Sc", "2a", 0, 0, 0], ["Sc", "2b", 0.5, 0, 0.137], ["Ni", "2a", 0, 0, 0.276], ["Ir", "2b", 0.5, 0, 0.8544], ["Al", "4c", 0.191, 0, 0.7125], ["Al", "4c", 0.2945, 0, 0.4183]], "relaxed_in": "r²SCAN", "starting_structure": "a calculated one from the Open Quantum Materials Database"}, "values": {"sites": {"Sc1": {"Vzz_1e21_V_per_m2": -3.52, "asymmetry": 0.91, "isotope": "45Sc", "quadrupole_coupling_size_MHz": 18.7, "highest_NQR_line_MHz": 3.66}, "Sc2": {"Vzz_1e21_V_per_m2": -5.63, "asymmetry": 0.61, "isotope": "45Sc", "quadrupole_coupling_size_MHz": 29.9, "highest_NQR_line_MHz": 6.16}, "Ni": {"Vzz_1e21_V_per_m2": 1.8, "asymmetry": 0.91, "isotope": "61Ni", "quadrupole_coupling_size_MHz": 7.05, "highest_NQR_line_MHz": 3.98}, "Ir": {"Vzz_1e21_V_per_m2": 4.25, "asymmetry": 0.39, "Vzz_axis": "along a", "isotope": "191Ir", "quadrupole_coupling_size_MHz": 83.9, "highest_NQR_line_MHz": 43.0}, "Al1": {"Vzz_1e21_V_per_m2": 1.95, "asymmetry": 0.68, "isotope": "27Al", "quadrupole_coupling_size_MHz": 6.91, "highest_NQR_line_MHz": 1.93}, "Al2": {"Vzz_1e21_V_per_m2": 2.14, "asymmetry": 0.15, "isotope": "27Al", "quadrupole_coupling_size_MHz": 7.59, "highest_NQR_line_MHz": 2.27}}}, "ground_state": {"method": "r²SCAN", "program": "our DFT code", "energy_above_hull_meV_per_atom": 40, "magnetic_order": "none"}, "notes_on_the_results": {"notes": ["By Löwdin's projections in our DFT code, Ir's d orbitals hold 8.22 electrons, and dxy + dx²−y² − (dxz + dyz)/2 − dz² is +0.04, with z along the axis of Vzz. These counts move charge from anions to cations, so they compare only between sites with like neighbours, and to about 0.03 electron. A positive imbalance makes Vzz more positive, but uneven p orbitals, which aren't counted, often outweigh it.", "The gradient at Ir is less sure than the known error says.", "The gradient at Ni is less sure than the known error says. In our repeats of gradients over 0.3 × 10²¹ V/m² that passed our other checks, our DFT code's and VASP's sizes differed by over a quarter at 17 of 48 sites of Ni, against 4% of the sites of most other elements.", "At Sc1, Sc2, Ni, Al1 and Al2, a coarser mesh of k-points may change the gradient by up to a quarter, or by 0.04 × 10²¹ V/m² where it is small.", "Where the asymmetry is near 1, Vzz's sign and axis say little."]}, "run_times": {"this_property": ["Our DFT code, r²SCAN single point with electric field gradients (8 atoms, 2,880 k-points): 2.0 min on 4 vCPUs (Intel Xeon).", "Our DFT code, r²SCAN single point with electric field gradients on a coarser k-mesh as a check (8 atoms, 1,470 k-points): 1.9 min on 4 vCPUs (Intel Xeon).", "Our DFT code, r²SCAN single point (8 atoms, 800 k-points): 40 s on 4 vCPUs (AMD EPYC).", "Together these used 18 vCPU-minutes."]}}